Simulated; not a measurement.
{"formula": "Na3CrF6", "space_group": "P2_1/c", "property": "refractive index and optical absorption", "method": {"name": "r²SCAN+U by independent particles, moved to HSE06's gap, without excitons, local fields, phonons or spin–orbit coupling", "program": "dft", "known_error": "We have no test on magnets, and in our tests on 54 other crystals with direct gaps over 1.2 eV, it missed the refractive index measured below the gap by 3% on average."}, "notes": ["In a magnet one shift for all transitions is crude, and those within an ion's own shell, which colour many such crystals, are missing.", "The onsets share the error of HSE06's gap. In our tests on 44 magnetic insulators of 3d metals, HSE06 missed the measured gap, mostly an edge of absorption, by 0.7 eV on average, and was usually too wide.", "The remaining notes are on the crystal's structure and ground state.", "In our tests on five chlorides and bromides, the gap in r²SCAN with a U was up to 1.5 eV too narrow. We have tested no fluoride, whose gap may be several eV too narrow.", "r²SCAN+U can choose the wrong magnetic order, or give one to a crystal that really has none."], "caution": "The crystal's structure or ground state is in some doubt; see the notes after the results.", "structure": {"cell": {"a": 5.43, "b": 5.697, "c": 9.495, "beta": 124.27}, "sites": [["Na", "2a", 0, 0, 0], ["Na", "4e", 0.2246, 0.0621, 0.7445], ["Cr", "2d", 0.5, 0, 0.5], ["F", "4e", 0.16, 0.1783, 0.4466], ["F", "4e", 0.2591, 0.7216, 0.4272], ["F", "4e", 0.3934, 0.0562, 0.2731]], "relaxed_in": "r²SCAN+U (U = 1 eV on Cr)", "starting_structure": "a measured one from the Crystallography Open Database"}, "values": {"refractive_index_at_long_wavelengths": 1.42, "electronic_permittivity": 2.01, "refractive_index_at_589_nm": 1.43, "birefringence_at_long_wavelengths": 0.004, "birefringence_at_589_nm": 0.004, "abbe_number": 77, "onset_of_direct_absorption_at_1_per_μm_eV": 6.11, "onset_above_band_gap_eV": 0.11, "onset_of_direct_absorption_at_10_per_μm_eV": 8.66, "direct_absorption_at_589_nm_per_μm": 0, "efficiency_of_an_ideal_solar_cell_0.5_μm_thick_by_direct_absorption_percent": 0.0}, "ground_state": {"method": "r²SCAN+U", "program": "dft", "energy_above_hull_meV_per_atom": 0, "magnetic_order": "ferromagnetic", "kind_of_order_is_decided_in_this_method": false}, "notes_on_the_results": {"notes": ["Every transition is moved up by 1.76 eV, which makes the least direct gap 5.99 eV, as in HSE06. That is also its band gap.", "The transition across r²SCAN+U's least direct gap, at Γ, is forbidden or nearly so: its Kane energy 2|p|²/m is under 0.01 eV. The first transition at that point whose mean Kane energy is 1 eV or more lies 2.72 eV higher.", "The polarisations' onsets lie close together: their spread, from where one reaches 1 per μm to where all do, is 0.02 eV.", "Up to 13 eV, the mean ε₂, smoothed, has peaks of 1.6 at 8.9 eV, 3.7 at 10.2 eV and 1.9 at 11.5 eV.", "The remaining notes are on the crystal's structure and ground state.", "The magnetic order is undecided, since the lowest states are too close to rank with confidence.", "The gap depends on the order: in r²SCAN+U and on the same k-points, another state, with opposed spins and no net moment, has a gap that is 0.07 eV wider."]}, "run_times": {"this_property": ["HSE06 single point with band energies (20 atoms, 24 k-points, bands at 5 k-points, spin-polarised): 47 s on 16 vCPUs (AMD EPYC).", "r²SCAN+U single point with independent-particle optics, 2 runs (20 atoms, 200 k-points, spin-polarised): 65 s (1 k-point for the optics, 43 empty bands) and 12 min (65 empty bands) on 16 vCPUs (AMD EPYC).", "Together these used 3.7 vCPU-hours."]}}